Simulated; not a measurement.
{"formula": "InP", "space_group": "F-43m", "property": "point defect", "of": {"defect": "Ga on In's site"}, "method": {"name": "DD-RSH-CAM supercell at one k-point, with the atoms relaxed from where r²SCAN+rVV10 left them after a search in PBEsol, and corrected for its size, with r²SCAN+rVV10's changes of energy in a larger supercell of 128 atoms", "program": "VASP 6.6.1, with our DFT code for the band gap and the permittivities, and pydefect 0.10.1 for the correction", "known_error": "This sort of defect wasn't checked systematically, but donors' levels deeper than 0.1 eV were 0.4 eV from measured ones on average, and anion vacancies' 0.2 eV; those tests had no larger supercell and no relaxation in the hybrid. This method failed a later check on impurities of many sorts, though it would have passed without the cases in Ge. It missed 6 of 24 measured levels, and we allowed at most a fifth. With each missed one put at a band edge, it was off by 19% of the gap on average, and a guess of mid-gap by 28%. That leaves out 82 more, which it hadn't settled or hadn't been run for. Of the 17 in hosts other than Ge it missed 3, and was off by 14%, against that guess's 25%."}, "notes": ["Charges from +2 to −2 were calculated, in a supercell of 54 atoms whose images lie 12.5 Å apart. There, at one mean-value k-point, away from Γ, VASP relaxed 17 defect structures with PBEsol, and then, with r²SCAN+rVV10, the best at each charge that the defect held. A relaxation stops, often at its first step in the second functional, once it is predicted to gain under 4 meV more in the first or 8 meV in the second, and that gain is counted. One that runs out of steps may have up to 50 meV left. The size correction (after Kumagai and Oba) uses a static permittivity of 12.5.", "An electron that might trap itself beside it wasn't sought. Only the nearest neighbours are listed, so longer bonds may be left out."], "caution": "The crystal's structure or ground state is in some doubt; see the notes after the results.", "structure": {"cell": {"a": 5.886}, "sites": [["In", "4a", 0, 0, 0], ["P", "4c", 0.25, 0.25, 0.25]], "relaxed_in": "r²SCAN+rVV10", "starting_structure": "a measured one from the Crystallography Open Database"}, "values": {"host_band_gap_eV": 1.46, "stable_charges": [0], "transition_levels": []}, "ground_state": {"method": "r²SCAN+rVV10", "program": "our DFT code", "energy_above_hull_meV_per_atom": 0, "magnetic_order": "none"}, "notes_on_the_results": {"notes": ["VASP then relaxed the perfect cell and four of the defect's structures in DD-RSH-CAM, on the same lattice but without dispersion forces. The perfect cell's atoms hardly moved. The valence-band top is the perfect cell's highest level, moved by r²SCAN's step from its k-point to the true top, and the gap of 1.5 eV is DD-RSH-CAM's by our DFT code. DD-RSH-CAM's share of exact exchange falls from 100% at short range to 10% at long range, which is the inverse of the crystal's electronic permittivity, and is half way between at 0.4 Å.", "With r²SCAN+rVV10, VASP also relaxed the states that are stable or nearly so in a larger supercell, of 128 atoms whose images lie 16.6 Å apart, and corrected them likewise. That changed their energies by −0.03 eV at 0. DD-RSH-CAM wasn't run in that cell, and its energies at those charges are given the same changes.", "The defect is neutral at every Fermi level, with no level found in the gap. No positive state was found to be stable in the gap. No negative state was found to be stable in the gap.", "Counting from the valence-band top, the study from r²SCAN+rVV10's energies, in HSE06's gap of 1.4 eV, has no level in the gap.", "At a charge of 0, it has 4 P at 2.42 Å, where In had 4 P at 2.55 Å.", "The defect's own relaxation in DD-RSH-CAM gained 0.01 eV at +2, 0.01 eV at 0, 0.00 eV at −1 and 0.01 eV at −2.", "The functionals r²SCAN+rVV10, HSE06 and DD-RSH-CAM agree that this defect stays neutral, with no donor or acceptor level. These results aren't independent: each hybrid starts from r²SCAN+rVV10's structures and spins and tries no other charge, and r²SCAN+rVV10 takes HSE06's band edges.", "Across a series of dopants on In's site in this crystal, r²SCAN+rVV10, HSE06 and DD-RSH-CAM mostly agree on the trend of the levels that all three give as values. Among 12 dopants, 31 pairs of those levels have the same charges and lie at least 5% of the gap apart in some functional, and all three put 28 of these pairs in the same order. That leaves out any level that one of them doesn't settle, on which they may agree less. On whether a dopant can turn positive, negative, both or neither anywhere in the gap, they agree for 19 of the 21 whose stable charges all three give.", "The remaining notes are on the crystal's structure and ground state.", "At its size, the gap in r²SCAN+rVV10 is typically 20 to 40% too narrow, by our tests, and can be under half the real one."]}, "run_times": {"this_property": ["Our DFT code, r²SCAN DFPT permittivity and Born charges with their ground state (2 atoms, 432 k-points, 2,000-point k-mesh for the density and further k-points of its own for the field's response): 9 s on 4 vCPUs (Intel Xeon).", "Our DFT code, RPA@r²SCAN dielectric matrix at one q-point with its ground state (2 atoms, 2×2×2 k-mesh, 458 empty bands, 150 eV screening cutoff): 2 s on 4 vCPUs (AMD EPYC).", "Our DFT code, DD-RSH-CAM single point (2 atoms, 7×7×7 k-mesh): 8 s on 16 vCPUs (AMD EPYC).", "Our DFT code, DD-RSH-CAM's screened stand-in single point with band energies (2 atoms, 7×7×7 k-mesh, bands at 2 k-points): 17 s on 16 vCPUs (AMD EPYC).", "Our DFT code, r²SCAN single point, 2 runs (2 atoms): 2 s (6×6×6 k-mesh) and 3 s (9×9×9 k-mesh) on 4 vCPUs (Intel Xeon).", "Our DFT code, r²SCAN single point with band energies, 3 runs (2 atoms): from 4 s (7×7×7 k-mesh, bands at 4 k-points) to 7 s (6×6×6 k-mesh, bands at 45 k-points) on 4 vCPUs, summing to 17 s.", "Our DFT code, HSE06 single point with band energies (2 atoms, 7×7×7 k-mesh, bands at 2 k-points): 11 s on 16 vCPUs (AMD EPYC).", "Our DFT code, r²SCAN DFPT Γ-point phonons, permittivity and Born charges with their ground state (2 atoms, 432 k-points, 2,000-point k-mesh for the density and further k-points of its own for the field's response): 14 s on 4 vCPUs (AMD EPYC).", "pydefect, finite-size charge corrections, 19 runs: 2 to 3 s each on 4 vCPUs (Intel Xeon), summing to 39 s.", "Its runs, timed or not, include those on the perfect crystal, and the semilocal search for the defect's structures."]}}